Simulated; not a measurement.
{"formula": "Ca6N3Br2Cl", "space_group": "P-3m1", "property": "effective masses", "method": {"name": "r²SCAN without spin–orbit coupling or phonons, as the bare bands' conductivity masses, averaged over each edge's carriers at 300 K", "program": "The DFT code and BoltzTraP2 26.3.1", "known_error": "We have no test on bands as narrow as its holes', whose masses depend strongly on the functional, and whose real carriers often hop as small polarons, while in our tests the electrons' masses of 12 semiconductors were 8% off HSE06's."}, "notes": ["A carrier's mass is the harmonic mean over directions.", "The distance to the next band is the least at one k-point, among the states within 0.1 eV of the edge.", "The remaining notes are on the crystal's structure and ground state.", "The gap in r²SCAN is typically 20 to 30% too narrow, by our tests."], "values": {"electron_mass_mₑ": 0.62, "electron_masses_by_direction_mₑ": {"in the ab plane": 0.6, "along c": 0.68}, "electron_density_of_states_mass_mₑ": 1.5, "effective_density_of_conduction_states_at_300_K_per_cm3": 4.4e+19, "conduction_bottom_at": "M", "distance_to_the_next_conduction_band_eV": 0.11, "hole_mass_mₑ": 6.1, "hole_masses_by_direction_mₑ": {"in the ab plane": 4.3, "along c": 37}, "hole_density_of_states_mass_mₑ": 21, "effective_density_of_valence_states_at_300_K_per_cm3": 2.4e+21, "valence_top_at": "M", "distance_to_the_next_valence_band_eV": 0.0}, "structure": {"cell": {"a": 3.684, "c": 20.294}, "sites": [["Ca", "2c", 0, 0, 0.2789], ["Ca", "2d", "1/3", "2/3", 0.0599], ["Ca", "2d", "1/3", "2/3", 0.6012], ["N", "1a", 0, 0, 0], ["N", "2d", "1/3", "2/3", 0.3389], ["Br", "2d", "1/3", "2/3", 0.8306], ["Cl", "1b", 0, 0, 0.5]], "relaxed_in": "r²SCAN", "starting_structure": "a calculated one from the Materials Project"}, "ground_state": {"method": "r²SCAN", "program": "dft", "energy_above_hull_meV_per_atom": 1, "magnetic_order": "none"}, "run_times": {"this_property": ["r²SCAN single point with band energies, 2 runs (12 atoms, 36 k-points): 11 s (bands at 32 k-points) and 15 s (bands at 60 k-points) on 4 vCPUs.", "r²SCAN single point with band energies, 4 runs (12 atoms, 36 k-points): from 8 s (bands at 232 k-points) to 18 s (bands at 320 k-points) on 16 vCPUs (AMD EPYC), summing to 52 s.", "BoltzTraP2, band interpolation and Boltzmann transport (12 atoms, 8 bands, 476 irreducible k-points): 20 s on 4 vCPUs (Intel Xeon).", "Together these used 17 vCPU-minutes."]}}